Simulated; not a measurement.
{"formula": "BaRuIn2Ga", "space_group": "P4/mmm", "property": "relaxed structure and formation energy", "method": {"name": "r²SCAN", "program": "dft", "known_error": "On alloys and other crystals with few anions or none in our tests, it missed measured formation enthalpies by 0.05 eV per atom and volumes by 1.5% on average. Its competing phases and elements may have used any of our builds. Put on one zero, their energies agreed within 0.13 meV per atom in nine of ten, but about one magnetic run in fifty ended in another state."}, "notes": ["A learned potential took the relaxation's first steps, and DFT finished it. No distortion of lower symmetry was looked for, except any that an order of spins or orbitals brings, so the crystal may be unstable against one.", "The hull is built from a list of measured and predicted phases of these elements, in the same method. Most of those were relaxed by a learned potential and then loosely by DFT, which in a few left the potential's cell as it was.", "In our tests the cohesive energies of 22 transition metals missed by 0.4 eV per atom on average, and a compound carries its elements' errors in proportion.", "The states at the Fermi level are averaged over about 0.1 eV.", "Our list of phases has no other structure of this formula, so none was compared."], "structure": {"cell": {"a": 5.172, "c": 4.876}, "sites": [["Ba", "1a", 0, 0, 0], ["Ru", "1d", 0.5, 0.5, 0.5], ["In", "2e", 0, 0.5, 0.5], ["Ga", "1c", 0.5, 0.5, 0]], "relaxed_in": "r²SCAN", "before_relaxation": {"source": "a calculated one from the Alexandria database", "space_group": "P4/mmm", "cell": {"a": 5.215, "c": 4.915}, "sites": [["Ba", "1a", 0, 0, 0], ["Ru", "1d", 0.5, 0.5, 0.5], ["In", "2e", 0, 0.5, 0.5], ["Ga", "1c", 0.5, 0.5, 0]]}}, "values": {"formation_energy_eV_per_atom": -0.419, "energy_above_hull_meV_per_atom": 105, "cohesive_energy_eV_per_atom": 3.61, "band_gap_eV": 0.0, "states_at_fermi_level_per_eV_per_atom": 0.66, "unenhanced_sommerfeld_coefficient_mJ_per_K2_per_mol_of_atoms": 1.56, "density_g_per_cm3": 6.85, "volume_Å3_per_atom": 26.09, "magnetic_order": "none", "list_of_orders": [{"order": "parallel spins (0.2 μB on Ru)", "energy_meV_per_magnetic_atom": -7.8}, {"order": "no moments", "energy_meV_per_magnetic_atom": 0}], "dimensions_of_bonding": 3, "is_polar": false, "nearest_neighbours_Å": {"Ru–Ga": 2.44, "Ru–In": 2.59, "Ba–In": 3.55}, "neighbours": {"Ba": "8 In at 3.55 Å and 4 Ga at 3.66 Å [cuboctahedron]", "Ru": "2 Ga at 2.44 Å and 4 In at 2.59 Å", "In": "2 Ru at 2.59 Å (180° apart), 4 Ba at 3.55 Å and 4 Ga at 3.55 Å", "Ga": "2 Ru at 2.44 Å (180° apart), 8 In at 3.55 Å and 4 Ba at 3.66 Å"}, "shortest_distances_of_other_pairs_Å": {"In–In": 3.66}, "lowest_mixture_of_other_formulas": [{"formula": "BaIn2", "space_group": "Imma", "share_of_atoms": 0.6, "formation_energy_eV_per_atom": -0.655, "structure_is_from": "the Materials Project"}, {"formula": "RuGa2", "space_group": "Fddd", "share_of_atoms": 0.3, "formation_energy_eV_per_atom": -0.439, "structure_is_from": "the Materials Project"}, {"formula": "Ru", "share_of_atoms": 0.1}], "energy_above_that_mixture_meV_per_atom": 105}, "notes_on_the_results": {"notes": ["The formation energy is relative to bcc Ba, hcp Ru, tetragonal In and α-Ga.", "This is the lowest state found from six collinear starts. The list's distances and energies, per Ru, are from rougher runs with fewer k-points, on the structure relaxed from parallel spins. With the two compared states relaxed and with the full k-points, none of them keeps its moments."]}, "run_times": {"relaxation_and_ground_state": ["The learned potential PET-MAD, first guess at the structure, which DFT may not use (5 atoms): 16 s on 4 vCPUs (AMD EPYC).", "r²SCAN single point, 12 runs: from 3 s (5 atoms, 256 k-points, light settings) to 24 s (5 atoms, 640 k-points, spin-polarised) on 4 vCPUs, summing to 2.4 min.", "r²SCAN relaxation, 2 runs (5 atoms, 288 k-points, spin-polarised, 3 steps): 25 to 31 s each on 4 vCPUs (Intel Xeon).", "r²SCAN single point with band energies (5 atoms, 320 k-points, bands at 174 k-points): 12 s on 4 vCPUs (Intel Xeon).", "Together these used 15 vCPU-minutes."]}}